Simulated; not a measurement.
{"material": "amorphous Hf₅₁Al₂₆Ti₂₃ oxide", "nominal_atomic_percent": {"Al": 9.06, "Hf": 17.77, "O": 65.16, "Ti": 8.01}, "how_its_cells_were_made": "The learned potential PET-MAD-S 1.6 cooled 6 melts of about 100 atoms (starting temperature 4000 to 4400 K) at 88 to 97 K/ps, with its pressure corrected to DFT's, to 45% of their starting temperature, and then to 300 K in a few ps. VASP, in r²SCAN+rVV10 without spin, then relaxed each glass's atoms and volume at 0 K. Springs kept the hot anions from pairing. So fast a quench leaves more disorder than a real glass has, and the composition may really crystallise or unmix.", "cell": "Number 3 of 6. One cell's values scatter about the glass's.", "atoms_in_the_cell": {"Al": 10, "Hf": 18, "O": 67, "Ti": 8}, "structure": {"method": "A learned potential's quench, last relaxed in r²SCAN+rVV10 by our DFT code.", "cubic_cell_side_angstrom": 10.652, "positions_angstrom": {"Al": [[2.84, 0.78, 1.94], [5.83, 1.39, 0.59], [3.33, 5.49, 8.41], [3.72, 8.52, 2.25], [8.48, 0.15, 0.95], [9.49, 7.76, 0.6], [4.87, 2.66, 5.16], [6.64, 4.39, 3.28], [0.33, 1.63, 1.44], [7.22, 5.93, 0.63]], "Hf": [[2.03, 9.99, 9.79], [5.83, 3.15, 8.52], [9.91, 6.84, 5.6], [6.3, 5.83, 5.86], [9.6, 9.22, 8.72], [3.01, 4.18, 3.06], [6.8, 8.11, 3.03], [7.65, 9.39, 6.07], [0.27, 2.03, 9.1], [9.98, 9.67, 3.68], [8.64, 4.57, 8.09], [8.32, 3.25, 0.27], [7.49, 1.05, 3.62], [3.48, 1.0, 7.54], [0.88, 4.6, 0.5], [4.51, 9.88, 4.75], [9.87, 4.08, 3.54], [2.55, 6.55, 5.72]], "O": [[4.8, 2.48, 6.89], [3.19, 0.53, 5.6], [0.22, 0.07, 8.65], [1.1, 4.85, 2.62], [0.85, 8.44, 9.51], [10.36, 5.51, 7.48], [9.96, 3.31, 1.69], [6.35, 7.78, 6.52], [7.89, 7.35, 1.31], [5.83, 8.64, 9.13], [4.29, 4.28, 9.24], [7.84, 9.91, 2.43], [1.76, 1.99, 2.74], [10.55, 6.33, 0.91], [6.49, 9.71, 4.4], [7.38, 1.68, 1.59], [3.27, 2.88, 4.52], [5.62, 1.33, 4.32], [9.52, 1.45, 10.61], [10.1, 3.07, 7.48], [1.19, 2.64, 0.16], [5.44, 8.38, 1.44], [3.36, 8.93, 0.37], [1.49, 0.2, 0.91], [9.79, 0.64, 2.36], [5.52, 10.11, 6.87], [9.09, 9.42, 10.64], [4.26, 1.39, 1.2], [1.21, 7.39, 7.1], [5.13, 1.19, 8.99], [9.62, 6.01, 3.63], [0.79, 5.41, 5.25], [6.58, 4.68, 7.52], [6.7, 6.17, 3.8], [4.76, 8.13, 3.7], [7.94, 10.29, 7.98], [0.32, 2.98, 4.84], [8.02, 3.14, 3.82], [2.96, 4.51, 0.96], [2.28, 1.3, 9.08], [3.4, 10.13, 2.99], [4.36, 6.25, 6.84], [1.78, 2.24, 6.75], [5.03, 4.07, 2.38], [9.3, 8.41, 6.86], [3.55, 8.45, 5.95], [7.78, 5.1, 9.89], [8.55, 8.24, 4.5], [8.69, 0.22, 5.0], [6.03, 3.07, 10.64], [2.4, 4.85, 7.03], [10.34, 8.46, 2.08], [0.77, 0.11, 4.54], [7.8, 2.74, 8.83], [1.75, 5.53, 9.47], [9.44, 7.22, 9.36], [7.53, 4.58, 1.71], [0.62, 7.93, 4.39], [6.84, 0.11, 10.51], [9.98, 3.99, 9.8], [3.81, 7.13, 8.98], [3.42, 9.72, 8.3], [5.44, 6.07, 0.35], [5.81, 4.09, 4.88], [3.37, 5.69, 4.18], [8.32, 5.61, 6.11], [2.35, 7.39, 2.28]], "Ti": [[0.82, 3.92, 6.5], [4.61, 8.19, 7.43], [0.67, 6.95, 2.71], [4.7, 4.37, 0.54], [4.77, 7.89, 10.43], [6.29, 10.4, 8.77], [1.69, 1.58, 4.84], [0.57, 6.74, 8.67]]}}, "density": {"method": "The volume that VASP's r²SCAN+rVV10 gave after the learned potential's quench.", "known_error": "It was 4% from the measured density (root mean square) in 45 oxide glasses and dense films.", "g_per_cm3": 6.78}, "thermal_conductivity": {"method": "Calculated by the harmonic theory of Allen and Feldman, in r²SCAN+rVV10 without spin, by our plane-wave PAW DFT code. That relaxed the cell's atoms again at its volume, to 0.003 eV/Å, and found its force constants by perturbation theory, at 500 eV and Γ. They were interpolated to 4×4×4 wavevectors, with the long-ranged forces of the Born charges. A mode's diffusivity sums its couplings to the others by the heat flux, and we gave that sum's delta function a Gaussian's standard deviation of 1.2 meV, which is four spacings of the lower half of the modes. The modes have Bose–Einstein statistics, and the structure is frozen at every temperature. Anharmonicity, the long free paths of sound waves, any electrons' heat and a film's interfaces are left out.", "known_error": "It usually reads low, and it failed its check on films. For about 55 bulk oxide glasses at room temperature, it gave a median 0.8 of the measured value, and 0.65 to 1.1 for eight in ten. About a quarter of those were measured as diffusivities, which we multiplied by our own heat capacities. For 19 oxide and nitride films the median was 0.8 too, but that range was 0.5 to 1.6, and it predicted the changes between one laboratory's films no better than assuming none. In–Zn and In–Ga–Zn oxides read 0.45 to 0.75, and no oxide of Hf or Zr could be checked. Other temperatures are nearly unchecked, and the cold values can be much lower still, as Si₃N₄'s was at 100 K.", "at_300_k_w_per_m_k": 0.908, "along_x_y_and_z_at_300_k_w_per_m_k": [0.902, 0.886, 0.937], "by_temperature_w_per_m_k": {"100 K": 0.383, "150 K": 0.567, "200 K": 0.715, "250 K": 0.826, "300 K": 0.908, "400 K": 1.01, "500 K": 1.07, "600 K": 1.11}}, "dielectric_response": {"method": "Perturbation theory in r²SCAN+rVV10 by our DFT code, on a shifted 2×2×2 mesh, with the ions' part from the harmonic modes at Γ. One soft mode can dominate that part in a cell.", "known_error": "These weren't themselves checked against measurements. In 356 oxide cells both constants were a median 2% above those of a method in VASP, whose static constant erred by about 25% against measured oxides. That one was 1.6 to 1.8 times too high for five of nine films with much La or Zr, and only 0.4 to 0.6 of the four highest measured constants, those of Nb₂O₅, SrTa₂O₆, LaLuO₃ and a bismuth borate.", "electronic_dielectric_constant": 4.19, "static_dielectric_constant": 16.4, "mean_born_charges_e": {"Al": 3.09, "Hf": 4.91, "O": -2.33, "Ti": 4.6}}, "run_times": ["r²SCAN+rVV10 relaxation, perturbation theory with a field and Allen–Feldman sums in our DFT code (103 atoms): 681 s on 16 vCPUs (AMD EPYC)."]}